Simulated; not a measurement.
{"formula": "KAuPSeS2", "space_group": "C2/m", "property": "Bader charges", "method": {"name": "r²SCAN+rVV10, with Bader's analysis of the density", "program": "our DFT code", "known_error": "In our tests on over 100 crystals, our DFT code's and VASP's mean charges of an element differed by 0.01 e in the median, and by about 0.3 e at most, in perchlorates, where our DFT code's match a calculation with all the electrons."}, "notes": ["A Bader charge is not an oxidation state: in a salt it's usually smaller, and in an alloy it also counts how the atoms share the space.", "Our own script averages the atoms' charges, and gives any maximum of the density on a bond between two like atoms of a non-metal or metalloid to those atoms.", "The values leave out spin–orbit coupling.", "The remaining notes are on the crystal's structure and ground state.", "The gap in r²SCAN+rVV10 is typically 20 to 30% too narrow, by our tests."], "structure": {"cell": {"a": 12.072, "b": 6.875, "c": 7.892, "beta": 115.69}, "sites": [["K", "4i", 0.2041, 0, 0.7219], ["Au", "4g", 0, 0.2449, 0], ["P", "4i", 0.4735, 0, 0.3445], ["Se", "4i", 0.2778, 0, 0.1893], ["S", "8j", 0.0619, 0.2513, 0.3204]], "relaxed_in": "r²SCAN+rVV10", "starting_structure": "a calculated one from the Open Quantum Materials Database"}, "values": {"mean_charges_e": {"K": 0.84, "Au": 0.11, "P": 0.86, "Se": -0.51, "S": -0.65}, "mean_basin_volumes_Å3": {"K": 21.1, "Au": 26.7, "P": 12.5, "Se": 34.0, "S": 26.6}}, "ground_state": {"method": "r²SCAN+rVV10", "program": "our DFT code", "energy_above_hull_meV_per_atom": 2, "magnetic_order": "none"}, "run_times": {"this_property": ["Our DFT code, r²SCAN+rVV10 single point with Bader charges (12 atoms, 144 k-points): 7 s on 16 vCPUs (AMD EPYC)."]}}